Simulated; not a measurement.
{"formula": "Hf2Pt2GaSb", "space_group": "I-42d", "property": "band gap under pressure", "method": {"name": "r²SCAN, from cells of slightly less and more volume with the shape and atoms relaxed, at 0 K", "program": "dft", "known_error": "In our tests of r²SCAN on nine mostly stiff crystals without moments, the gap's dE/d ln V was on average 1.0 eV from the measured one and its dE/dP 7 meV per GPa, though a soft crystal's error per GPa can be many times that."}, "notes": ["The slopes leave out spin–orbit coupling, which can change them.", "The remaining notes are on the crystal's structure and ground state.", "In an intermetallic compound, boride, carbide or silicide of a transition metal, the gap in r²SCAN can be too wide as well as too narrow.", "With spin–orbit coupling a gap in r²SCAN is usually too narrow, so it needn't be nearer the real one than the gap without."], "structure": {"cell": {"a": 6.26, "c": 12.493}, "sites": [["Hf", "8c", 0, 0, 0.2443], ["Pt", "8d", 0.245, 0.25, 0.125], ["Ga", "4a", 0, 0, 0], ["Sb", "4b", 0, 0, 0.5]], "relaxed_in": "r²SCAN", "starting_structure": "a calculated one from the Open Quantum Materials Database"}, "values": {"gap_slope_with_pressure_meV_per_GPa": 11.7, "gap_slope_with_log_volume_eV": -1.8, "least_direct_gap_slope_with_log_volume_eV": -1.8, "hydrostatic_bulk_modulus_GPa": 153}, "ground_state": {"method": "r²SCAN", "program": "dft", "energy_above_hull_meV_per_atom": 0, "band_gap_eV": 1.11, "band_gap_with_spin_orbit_eV": 1.0, "magnetic_order": "none"}, "notes_on_the_results": {"notes": ["With 2% less and more volume (steps of 0.02 in ln V), and the shape and atoms relaxed, the pressure changes by +3.20 and −2.92 GPa, which is a bulk modulus of 153 GPa. Each 1% of volume changes a by 0.33% and c by 0.34%.", "The r²SCAN gap changes by +36 meV when squeezed and by −36 meV when stretched, so dE/d ln V is −1.80 eV and dE/dP is 11.7 meV per GPa.", "The gap stays direct, so the least direct gap has nearly the same slope."]}, "run_times": {"this_property": ["r²SCAN relaxation in a fixed cell, 5 runs (12 atoms, 147 k-points): from 10 s (1 step) to 17 s (3 steps) on 16 vCPUs (AMD EPYC), summing to 70 s.", "r²SCAN single point with band energies, 3 runs (12 atoms, 36 k-points, bands at 31 k-points): 27 to 28 s each on 4 vCPUs (AMD EPYC), summing to 83 s.", "Together these used 24 vCPU-minutes."]}}